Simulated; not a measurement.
{"formula": "CaAgBi2", "space_group": "P4/nmm", "property": "relaxed structure and formation energy", "method": {"name": "r²SCAN+rVV10", "program": "our DFT code", "known_error": "On compounds with a large volume per atom in our tests, it missed measured formation enthalpies by 0.06 eV per atom and volumes by 1.7% on average. Its competing phases and elements may have used any of our builds. Put on one zero, their energies agreed within 0.13 meV per atom in nine of ten, but about one magnetic run in fifty ended in another state."}, "notes": ["A learned potential took the relaxation's first steps, and DFT finished it. No distortion of lower symmetry was looked for, except any that an order of spins or orbitals brings, so the crystal may be unstable against one.", "The hull is built from a list of measured and predicted phases of these elements, in the same method. Most of those were relaxed by a learned potential and then loosely by DFT, which in a few left the potential's cell as it was.", "In our tests the cohesive energies of 22 transition metals missed by 0.4 eV per atom on average, and a compound carries its elements' errors in proportion.", "Without spin–orbit coupling, which lowers free atoms of Tl, Pb, Bi and Po, the cohesive energy is too high.", "The states at the Fermi level are averaged over about 0.1 eV.", "A label such as Bi1 counts that element's sites, in the structure's order.", "The formation energy is relative to fcc Ca, fcc Ag and rhombohedral Bi.", "Our list of phases has no other structure of this formula, so none was compared."], "values": {"formation_energy_eV_per_atom": -0.444, "energy_above_hull_meV_per_atom": 43, "cohesive_energy_eV_per_atom": 3.06, "band_gap_eV": 0.0, "states_at_fermi_level_per_eV_per_atom": 0.44, "unenhanced_sommerfeld_coefficient_mJ_per_K2_per_mol_of_atoms": 1.04, "density_g_per_cm3": 8.8, "volume_Å3_per_atom": 26.7, "magnetic_order": "none", "formation_energy_with_spin_orbit_eV_per_atom": -0.456, "band_gap_with_spin_orbit_eV": 0.0, "states_at_fermi_level_with_spin_orbit_per_eV_per_atom": 0.46, "dimensions_of_bonding": 3, "is_polar": false, "nearest_neighbours_Å": {"Ag–Bi": 2.94, "Bi–Bi": 3.25, "Ca–Bi": 3.31}, "neighbours": {"Ca": "8 Bi (4 at 3.31 and 4 at 3.47 Å) and 4 Ag at 3.35 Å [distorted cuboctahedron]", "Ag": "4 Bi at 2.94 Å, 4 Ag at 3.25 Å and 4 Ca at 3.35 Å", "Bi1": "4 Bi at 3.25 Å and 4 Ca at 3.47 Å", "Bi2": "4 Ag at 2.94 Å and 4 Ca at 3.31 Å"}, "lowest_mixture_of_other_formulas": [{"formula": "CaAgBi", "space_group": "P6_3mc", "share_of_atoms": 0.75, "formation_energy_eV_per_atom": -0.65, "structure_is_from": "the Materials Project"}, {"formula": "Bi", "share_of_atoms": 0.25}], "energy_above_that_mixture_meV_per_atom": 43}, "structure": {"origin_choice": 2, "cell": {"a": 4.603, "c": 10.08}, "sites": [["Ca", "2c", 0.25, 0.25, 0.242], ["Ag", "2a", 0.75, 0.25, 0], ["Bi", "2b", 0.75, 0.25, 0.5], ["Bi", "2c", 0.25, 0.25, 0.8179]], "relaxed_in": "r²SCAN+rVV10", "before_relaxation": {"source": "a calculated one from the Alexandria database", "space_group": "P4/nmm", "origin_choice": 2, "cell": {"a": 4.661, "c": 10.189}, "sites": [["Ca", "2c", 0.25, 0.25, 0.2381], ["Ag", "2a", 0.75, 0.25, 0], ["Bi", "2b", 0.75, 0.25, 0.5], ["Bi", "2c", 0.25, 0.25, 0.8141]]}}, "notes_on_the_results": {"notes": ["The values with spin–orbit coupling rest on a further run, with no atom moved. All the others leave it out. In our tests on six compounds, our DFT code and VASP differed by 0.01 eV per atom on average in the coupling's effect on the formation energy. The coupling's change in the states at the Fermi level is only rough, above all near a band's edge, since its tetrahedra aren't corrected for the bands' curvature.", "The relaxed crystal is itself among the listed phases, one from Alexandria.", "No lower state came from starting with parallel or opposed spins."]}, "run_times": {"relaxation_and_ground_state": ["The learned potential PET-MAD, first guess at the structure, which DFT may not use (8 atoms): 14 s on 4 vCPUs (AMD EPYC).", "Our DFT code, r²SCAN+rVV10 single point, 7 runs: from 6 s (8 atoms, 75 k-points, spin-polarised) to 64 s (16 atoms, 72 k-points, spin-polarised, light settings) on 4 vCPUs, summing to 2.2 min.", "Our DFT code, r²SCAN+rVV10 single point (8 atoms, 432 k-points): 3 s on one H100 GPU.", "Our DFT code, r²SCAN+rVV10 single point, 2 runs (16 atoms, 72 k-points, spin-polarised, light settings): 7 to 11 s each on 16 vCPUs (AMD EPYC).", "Our DFT code, r²SCAN+rVV10 relaxation (8 atoms, 192 k-points, 4 steps): 15 s on 4 vCPUs (Intel Xeon 6975P-C).", "Our DFT code, r²SCAN+rVV10 relaxation (8 atoms, 432 k-points, 5 steps): 4 s on one H100 GPU.", "Our DFT code, r²SCAN+rVV10 single point with band energies (8 atoms, 196 k-points, bands at 121 k-points): 24 s on 4 vCPUs (Intel Xeon 6975P-C).", "Our DFT code, r²SCAN+rVV10 single point with density of states (8 atoms, 147 k-points, 1,176-point k-mesh for the density of states): 9 s on 4 vCPUs (AMD EPYC 9R45).", "Our DFT code, r²SCAN+rVV10+SOC single point with density of states (8 atoms, 147 k-points, 1,176-point k-mesh for the density of states): 4 s on one H100 GPU.", "Together these used 18 vCPU-minutes and 11 s of an H100."]}}